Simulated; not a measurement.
{"formula": "Ba2GeP2", "space_group": "P2_1/c", "property": "point defect", "of": {"defect": "P vacancy", "site": ["P", "4e", 0.2369, 0.5988, 0.6582]}, "method": {"name": "HSE06 supercell at one k-point, with the atoms held where r²SCAN+rVV10 left them after a search in PBEsol, and corrected for its size", "program": "VASP 6.6.1, with our DFT code for the band gap and the permittivities, and pydefect 0.10.1 for the correction", "known_error": "Seven anion vacancies' levels were 0.5 eV from measured ones on average."}, "notes": ["Charges from +3 to −3 were calculated, in a supercell of 60 atoms whose images lie 9.5 Å apart. There, at one mean-value k-point, away from Γ, VASP relaxed 13 defect structures with PBEsol, and then, with r²SCAN+rVV10, the best at each charge that the defect held. A relaxation stops, often at its first step in the second functional, once it is predicted to gain under 4 meV more in the first or 8 meV in the second, and that gain is counted. One that runs out of steps may have up to 50 meV left. The size correction (after Kumagai and Oba) uses a static permittivity of 14.8 to 19.2 by axis. Of two sites it is on the one that is lowest at a charge of +3, by 0.06 eV in PBEsol. Its other charges were started only there, and on another site its levels may differ."], "caution": "Some of these results are doubtful; see the notes after them.", "values": {"host_band_gap_eV": 0.94, "stable_charges": [1, 0], "further_charges_may_be_stable": true, "transition_levels": [{"charges": "+1/0", "above_valence_band_eV": null, "below_conduction_band_eV": null}]}, "structure": {"cell": {"a": 8.561, "b": 9.536, "c": 7.493, "beta": 105.97}, "sites": [["Ba", "4e", 0.0077, 0.1427, 0.2611], ["Ba", "4e", 0.4805, 0.6628, 0.0993], ["Ge", "4e", 0.357, 0.0296, 0.9737], ["P", "4e", 0.2369, 0.5988, 0.6582], ["P", "4e", 0.2446, 0.096, 0.6726]], "relaxed_in": "r²SCAN+rVV10", "starting_structure": "a calculated one from the Materials Project"}, "ground_state": {"method": "r²SCAN+rVV10", "program": "our DFT code", "energy_above_hull_meV_per_atom": 0, "magnetic_order": "none"}, "notes_on_the_results": {"notes": ["VASP then ran HSE06 on four of the defect's structures and on the perfect cell, with the atoms held. Those are the states that were stable in r²SCAN or might become so, and the hybrid hasn't tested any other charge. The valence-band top is the perfect cell's highest level, moved by r²SCAN's step from its k-point to the true top, and the gap of 0.9 eV is HSE06's by our DFT code.", "A carrier is widely spread in the hybrid. In so small a cell its exchange with itself and the size correction then make its level too deep, so that isn't settled.", "As the Fermi level rises through the gap, the defect's charge seems to go from +1 to 0. (+1/0) isn't settled, and came out 0.93 eV above the valence-band top and 0.01 eV below the conduction-band bottom. No negative state was found to be stable in the gap (though the crossing (0/−1) lies only 0.08 eV inside the conduction band).", "Counting from the valence-band top, the study from r²SCAN+rVV10's energies, in the same gap, has (+1/0) not settled.", "At a charge of +1, its nearest Ge (at first 2.29 Å away) moves about 0.2 Å inwards. At a charge of 0, with one unpaired electron and 40% of the atoms' spin on four Ge and one Ba, its nearest Ge (at first 2.29 Å away) moves about 0.25 Å inwards.", "At a charge of 0 a carrier has a wide orbital, which in so small a cell gains up to 0.07 eV too much by exchange with itself, so it may be bound that much less. At a charge of 0 the structure wasn't relaxed in the hybrid, and may spread the electron too far in so polar a crystal, so its level may be deeper.", "The study in r²SCAN has these doubts, which the hybrid hasn't tested. A separate search, for the crystal's doping limits, found this defect lower, with a formation energy at the valence-band top of 1.44 eV at a charge of −1, though perhaps on another site. So a stable charge or a level may be missing or wrong here.", "The remaining notes are on the crystal's structure and ground state.", "At its size, the gap in r²SCAN+rVV10 is typically 20 to 40% too narrow, by our tests, and can be under half the real one."]}, "run_times": {"this_property": ["Our DFT code, r²SCAN single point (20 atoms, 20 k-points): 18 s on 4 vCPUs (AMD EPYC).", "Our DFT code, r²SCAN single point (20 atoms, 72 k-points): 11 s on 16 vCPUs (AMD EPYC).", "Our DFT code, r²SCAN single point with band energies, 5 runs (20 atoms): from 12 s (36 k-points, bands at 4 k-points) to 28 s (40 k-points, bands at 103 k-points) on 16 vCPUs, summing to 95 s.", "Our DFT code, HSE06 single point with band energies (20 atoms, 36 k-points, bands at 2 k-points): 4.2 min on 32 vCPUs (Intel Xeon).", "Our DFT code, r²SCAN DFPT Γ-point phonons, permittivity and Born charges with their ground state (20 atoms, 40 k-points, further k-points of its own for the field's response): 3.3 min on 16 vCPUs (Intel Xeon).", "pydefect, finite-size charge corrections, 19 runs: 1 to 3 s each on 4 vCPUs, summing to 40 s.", "Its runs, timed or not, include those on the perfect crystal, and the semilocal search for the defect's structures."]}}